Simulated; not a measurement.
{"formula": "LuNbO4", "space_group": "P2/c", "property": "point defect", "of": {"defect": "Cl on O's site", "site": ["O", "4g", 0.2503, 0.0744, 0.5891]}, "method": {"name": "HSE06 supercell at one k-point, with the atoms held where r²SCAN left them after a search in PBEsol, and corrected for its size", "program": "VASP 6.6.1, with our DFT code for the band gap and the permittivities, and pydefect 0.10.1 for the correction"}, "notes": ["Charges from +1 to −1 were calculated, in a supercell of 96 atoms whose images lie 10.7 Å apart. There, at one mean-value k-point, away from Γ, VASP relaxed eleven defect structures with PBEsol, and then, with r²SCAN, the best at each charge that the defect held. A relaxation stops, often at its first step in the second functional, once it is predicted to gain under 4 meV more in the first or 8 meV in the second, and that gain is counted. One that runs out of steps may have up to 50 meV left. The size correction (after Kumagai and Oba) uses a static permittivity of 15 to 23 by axis. Of two sites it is on the one that is lowest at a charge of +1, by 0.16 eV in PBEsol. Its other charges were started only there, and on another site its levels may differ.", "Only the nearest neighbours are listed, so longer bonds may be left out.", "In such a compound of Nb, HSE06's gap may be too wide as well as too narrow, and the levels' depths err with it.", "The remaining notes are on the crystal's structure and ground state.", "In a wide-gap oxide of Ti, V, Nb, Ta, Mo or W, the gap in r²SCAN is typically 0 to 15% below the measured edge of absorption, by our tests."], "caution": "Some of these results are doubtful; see the notes after them.", "structure": {"cell": {"a": 5.051, "b": 5.358, "c": 5.246, "beta": 95.29}, "sites": [["Lu", "2e", 0, 0.2409, 0.25], ["Nb", "2f", 0.5, 0.7088, 0.25], ["O", "4g", 0.2503, 0.0744, 0.5891], ["O", "4g", 0.2605, 0.4403, 0.9799]], "relaxed_in": "r²SCAN", "starting_structure": "a calculated one from the Materials Project"}, "values": {"host_band_gap_eV": 4.97, "stable_charges": [1, 0], "further_charges_may_be_stable": true, "transition_levels": [{"charges": "+1/0", "above_valence_band_eV": 3.88, "below_conduction_band_eV": 1.09}]}, "ground_state": {"method": "r²SCAN", "program": "our DFT code", "energy_above_hull_meV_per_atom": 0, "magnetic_order": "none"}, "notes_on_the_results": {"notes": ["VASP then ran HSE06 on two of the defect's structures and on the perfect cell, with the atoms held. Those are the states that were stable in r²SCAN or might become so, and the hybrid hasn't tested any other charge. The valence-band top is the perfect cell's highest level, moved by r²SCAN's step from its k-point to the true top, and the gap of 5.0 eV is HSE06's by our DFT code.", "As the Fermi level rises through the gap, the defect's charge goes from +1 to 0. (+1/0) lies 3.88 eV above the valence-band top and 1.09 eV below the conduction-band bottom. No negative state was found to be stable in the gap.", "Counting from the valence-band top, the study from r²SCAN's energies, in the same gap, has (+1/0) at 3.95 eV.", "At a charge of +1, it has 1 Nb at 2.36 Å, 2 Lu at 2.53 to 2.56 Å and 7 O at 2.74 to 2.84 Å, where O had 1 Nb at 1.86 Å, 2 Lu at 2.27 to 2.32 Å and 7 O at 2.66 to 2.90 Å. At a charge of 0, with one unpaired electron and 82% of the atoms' spin on one Nb, it has 2 Nb at 2.36 to 2.76 Å, 2 Lu at 2.51 to 2.56 Å and 7 O at 2.71 to 2.87 Å, where O had 1 Nb at 1.86 Å, 2 Lu at 2.27 to 2.32 Å and 7 O at 2.66 to 2.90 Å, and lies 0.3 Å off the site.", "At a charge of −1 the extra electrons spread widely from each of the search's usual starting structures that settled in PBEsol, whose conduction band lies too low. So four distorted starting structures were relaxed again at a k-point where that band lies 0.09 eV higher. None gave a settled structure with those electrons localised in the gap. A DX centre isn't ruled out.", "Another form of this crystal is 5 meV per atom lower, so this one may be unstable to a distortion that this supercell can't hold."], "on_the_method": {"known_error": "Twenty donors' levels were 0.13 eV from measured ones on average, but the eight deeper than 0.1 eV were 0.3 off and the worst 1.2."}}, "run_times": {"this_property": ["Our DFT code, r²SCAN single point (12 atoms, 72 k-points): 8 s on 4 vCPUs (Intel Xeon).", "Our DFT code, HSE06 single point with band energies (12 atoms, 40 k-points, bands at 3 k-points): 52 s on 16 vCPUs (AMD EPYC).", "Our DFT code, r²SCAN single point with band energies (12 atoms, 160 k-points, bands at 4 k-points): 13 s on 4 vCPUs (Intel Xeon).", "Our DFT code, r²SCAN DFPT Γ-point phonons, permittivity and Born charges with their ground state (12 atoms, 72 k-points, further k-points of its own for the field's response): 25 s on 16 vCPUs (AMD EPYC).", "pydefect, finite-size charge corrections, 12 runs: 2 to 3 s each on 4 vCPUs, summing to 26 s.", "Its runs, timed or not, include those on the perfect crystal, and the semilocal search for the defect's structures."]}}